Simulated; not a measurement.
{"formula": "MgIr", "space_group": "C2/m", "property": "Bader charges", "method": {"name": "r²SCAN, with Bader's analysis of the density", "program": "our DFT code", "known_error": "In our tests on over 100 crystals, our DFT code's and VASP's mean charges of an element differed by 0.01 e in the median, and by about 0.3 e at most, in perchlorates, where our DFT code's match a calculation with all the electrons."}, "notes": ["A Bader charge is not an oxidation state: in a salt it's usually smaller, and in an alloy it also counts how the atoms share the space.", "Our own script averages the atoms' charges, and gives any maximum of the density on a bond between two like atoms of a non-metal or metalloid to those atoms.", "Electrons between the atoms, as in an electride, count as an atom's unless the density has a maximum there.", "The values leave out spin–orbit coupling."], "caution": "The crystal's structure or ground state is in some doubt; see the notes after the results.", "structure": {"cell": {"a": 9.943, "b": 2.849, "c": 4.683, "beta": 112.2}, "sites": [["Mg", "4i", 0.1077, 0, 0.3008], ["Ir", "4i", 0.3574, 0, 0.1894]], "relaxed_in": "r²SCAN", "starting_structure": "a calculated one from the Alexandria database"}, "values": {"mean_charges_e": {"Mg": 1.6, "Ir": -1.6}, "mean_basin_volumes_Å3": {"Mg": 5.3, "Ir": 25.4}}, "ground_state": {"method": "r²SCAN", "program": "our DFT code", "energy_above_hull_meV_per_atom": 7, "magnetic_order": "none"}, "notes_on_the_results": {"notes": ["The remaining notes are on the crystal's structure and ground state.", "The crystal lies 7 meV per atom above another structure of this formula, one from the Materials Project in space group Cmce."]}, "run_times": {"this_property": ["Our DFT code, r²SCAN single point with Bader charges (4 atoms, 3,456 k-points): 10 s on 16 vCPUs (AMD EPYC)."]}}